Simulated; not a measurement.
{"formula": "AgBSe2", "space_group": "P-1", "property": "effective masses", "method": {"name": "r²SCAN+rVV10 without spin–orbit coupling or phonons, as the bare bands' conductivity masses, averaged over each edge's carriers at 300 K", "program": "The DFT code and BoltzTraP2 26.3.1", "known_error": "In our tests against HSE06 with spin–orbit coupling, r²SCAN's mean masses were 8% off for the electrons of 12 semiconductors and 13% off for the holes of nine, which were mostly too light."}, "notes": ["A carrier's mass is the harmonic mean over directions.", "The distance to the next band is the least at one k-point, among the states within 0.1 eV of the edge.", "Coordinates of k are in the reciprocal axes of the conventional cell.", "The remaining notes are on the crystal's structure and ground state.", "r²SCAN+rVV10 puts Cu's and Ag's filled d levels too high, so such a compound's gap is typically 0.6 to 1.1 eV too narrow, and can close."], "caution": "Some of these results are doubtful; see the notes after them.", "values": {"electron_mass_mₑ": 0.58, "electron_masses_by_direction_mₑ": {"at 15° from b": 0.26, "at 20° from the normal to the bc plane": 0.94, "at 20° from c": 3.4}, "electron_mass_within_layers_mₑ": 0.45, "electron_density_of_states_mass_mₑ": 0.9, "effective_density_of_conduction_states_at_300_K_per_cm3": 2.1e+19, "conduction_bottom_at": "zone-boundary point k = (0, 0.5, 0.5)", "distance_to_the_next_conduction_band_eV": 1.62, "hole_mass_mₑ": 1.4, "hole_masses_by_direction_mₑ": {"at 9° from a": 0.67, "at 15° from the normal to the ac plane": 2.0, "at 25° from the normal to the ab plane": 4.5}, "hole_mass_within_layers_mₑ": 1.0, "hole_density_of_states_mass_mₑ": 3.2, "effective_density_of_valence_states_at_300_K_per_cm3": 1.4e+20, "valence_top_at": "near k = (0, 0.14, −0.2)", "distance_to_the_next_valence_band_eV": 0.22}, "structure": {"cell": {"a": 5.893, "b": 6.442, "c": 6.027, "alpha": 77.5, "beta": 63.34, "gamma": 87.25}, "sites": [["Ag", "1a", 0, 0, 0], ["Ag", "1d", 0.5, 0, 0], ["B", "2i", 0.1535, 0.3873, 0.8699], ["Se", "2i", 0.1045, 0.4382, 0.2003], ["Se", "2i", 0.3988, 0.2142, 0.6583]], "relaxed_in": "r²SCAN+rVV10", "starting_structure": "a calculated one from the Alexandria database"}, "ground_state": {"method": "r²SCAN+rVV10", "program": "dft", "energy_above_hull_meV_per_atom": 144, "magnetic_order": "none"}, "notes_on_the_results": {"notes": ["HSE06 puts the valence top near k = (0.56, 0.35, 0.19), so the holes' masses may differ from these.", "The remaining notes are on the crystal's structure and ground state.", "Another structure of this formula, one built by analogy with a form of CuBSe₂, in space group I-42d, lies 98 meV per atom below the crystal."]}, "run_times": {"this_property": ["r²SCAN+rVV10 single point with band energies, 5 runs (8 atoms, 48 k-points): from 8 s (bands at 148 k-points) to 11 s (bands at 320 k-points) on 16 vCPUs (AMD EPYC), summing to 46 s.", "r²SCAN+rVV10 single point with band energies (8 atoms, 48 k-points, bands at 1 k-point): 11 s on 4 vCPUs (AMD EPYC).", "BoltzTraP2, band interpolation and Boltzmann transport (8 atoms, 3 bands, 669 irreducible k-points): 12 s on 4 vCPUs (AMD EPYC).", "Together these used 14 vCPU-minutes."]}}